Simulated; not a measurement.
{"material": "Ag(111) on Ti-ended Ti₃SiC₂(0001) (312 MAX structure)", "family": "metal films on conducting carbides and nitrides", "design": {"metal": "Ag(111)", "substrate": "Ti3SiC2(0001):Ti"}, "interface": "Ag(111) on Ti-ended Ti₃SiC₂(0001) (312 MAX structure)", "metal_structure": "fcc", "model": "A clean film on a clean face, at 0 K. It is strained to a common cell with at least six of its atoms to a layer, and never to a smaller one or a multiple of that, even where the two lattices match, so it usually meets the face at many different sites. The work of adhesion is the work to part them, or twice the metal's surface energy if that is less. The contact angle follows from it by the Young–Dupré equation.", "method": "r²SCAN+rVV10 with PAW at 450 eV, in the DFT code. The learned potential PET-MAD searched for the face's reconstruction and the film's placing, and DFT relaxed the lowest that it found, with the ceramic's lower half held and the film's outer layers rigid. There is no dipole correction. Each material's crystal and surface energy, and an insulator's band edges, were calculated once beforehand, and aren't among this design's timed runs.", "check_against_measurements": {"summary": "The work of adhesion was compared with published wetting, mostly read at second hand (Samsonov 1980, Xiao 1996, Nicholas 1998, Frage 2002, and others). Nearly all is of liquid drops, whose works were divided by 0.78, the median ratio of the liquids' measured tensions to the calculated surface energies. Only six pairs on these crystals were scored, too few for a verdict. Changes between Ag, Cu, Co and Ni on TiN were 0.89 J/m² off, against 1.68 for predicting none. The one change of substrate was 2.7 J/m² off, against a single doubtful angle for Co on ZrN, so the least change is supported only for a change of metal. On TiN and TiC, Ag, Cu, Co and Sn came out 0.5 to 1.2 J/m² too high. Pairs that reacted in the laboratory or were disputed were left out, though some are allowed here, such as Co on TiC. The angle was not scored, and the height is unchecked. Those six are all on the rock salt structure. Two that were found later, Cu on Mo₂C and Ag on Ti₂SnC, were missed by 0.1 and 0.2 J/m². The second was calculated to wet fully, so its value is just twice silver's surface energy. The other structures are unchecked, as are films of Sb, Bi and compounds.", "properties": {"work of adhesion": {"bar": "missed, with an error in a change of 1.30 J/m² where at most 0.45 was allowed, on 4 independent changes where 8 were needed", "least_change_taken_as_resolved": "1.5 J/m²"}}}, "warnings": ["This face's ending names its highest atoms, or an ionic crystal's highest cation, which needn't make up its whole outer plane."], "work_of_adhesion_J_per_m2": 2.48, "work_to_part_J_per_m2": 3.22, "work_to_part_before_sides_relax_J_per_m2": 3.3, "work_to_part_by_PET_MAD_J_per_m2": 2.94, "given_back_as_sides_relax_J_per_m2": {"film": 0.06, "ceramic": 0.01}, "contact_angle_degrees": 0, "metal_surface_energy_J_per_m2": 1.24, "ceramic_surface_energy_mean_of_both_faces_J_per_m2": 3.21, "first_layer_above_highest_ceramic_atom_angstrom": 2.43, "first_layer_to_nearest_ceramic_atom": {"Ag–Ti": {"least_angstrom": 2.63, "mean_angstrom": 2.75, "film_atoms": 13, "film_atoms_near_the_least": 13, "near_means_within_angstrom": 0.35}, "Ag–C": {"least_angstrom": 3.45, "mean_angstrom": 3.67, "film_atoms": 13, "film_atoms_near_the_least": 11, "near_means_within_angstrom": 0.35}, "Ag–Si": {"least_angstrom": 9.16, "mean_angstrom": 9.27, "film_atoms": 13, "film_atoms_near_the_least": 13, "near_means_within_angstrom": 0.35}}, "in_the_top_angstrom_of_a_cell_of_the_bare_face": "1 Ti", "area_angstrom2": 97.4, "film_principal_strains": [0.0207, 0.0207], "angle_as_laid_between_film_shortest_in_plane_bond_and_face_shortest_repeat_degrees": 16.1, "k_mesh": [3, 3, 1], "crystals": ["Ti₃SiC₂ is indexed in P63/mmc, with a = 3.062 Å, c = 17.650 Å, as DFT relaxed it. It started from the Crystallography Open Database's entry 9009647, which PET-MAD relaxed first."], "structure_relaxed_by_PET_MAD": {"cell_angstrom": [[9.185, 5.303, 0.0], [-9.185, 5.303, 0.0], [0.0, 0.0, 36.295]], "elements": ["Ti", "Ti", "Ti", "Ti", "Ti", "Ti", "Ti", "Ti", "Ti", "Ti", "Ti", "Ti", "C", "C", "C", "C", "C", "C", "C", "C", "C", "C", "C", "C", "Ti", "Ti", "Ti", "Ti", "Ti", "Ti", "Ti", "Ti", "Ti", "Ti", "Ti", "Ti", "C", "C", "C", "C", "C", "C", "C", "C", "C", "C", "C", "C", "Ti", "Ti", "Ti", "Ti", "Ti", "Ti", "Ti", "Ti", "Ti", "Ti", "Ti", "Ti", "Si", "Si", "Si", "Si", "Si", "Si", "Si", "Si", "Si", "Si", "Si", "Si", "Ti", "Ti", "Ti", "Ti", "Ti", "Ti", "Ti", "Ti", "Ti", "Ti", "Ti", "Ti", "C", "C", "C", "C", "C", "C", "C", "C", "C", "C", "C", "C", "Ti", "Ti", "Ti", "Ti", "Ti", "Ti", "Ti", "Ti", "Ti", "Ti", "Ti", "Ti", "C", "C", "C", "C", "C", "C", "C", "C", "C", "C", "C", "C", "Ti", "Ti", "Ti", "Ti", "Ti", "Ti", "Ti", "Ti", "Ti", "Ti", "Ti", "Ti", "Si", "Si", "Si", "Si", "Si", "Si", "Si", "Si", "Si", "Si", "Si", "Si", "Ag", "Ag", "Ag", "Ag", "Ag", "Ag", "Ag", "Ag", "Ag", "Ag", "Ag", "Ag", "Ag", "Ag", "Ag", "Ag", "Ag", "Ag", "Ag", "Ag", "Ag", "Ag", "Ag", "Ag", "Ag", "Ag", "Ag", "Ag", "Ag", "Ag", "Ag", "Ag", "Ag", "Ag", "Ag", "Ag", "Ag", "Ag", "Ag", "Ag", "Ag", "Ag", "Ag", "Ag", "Ag", "Ag", "Ag", "Ag", "Ag", "Ag", "Ag", "Ag"], "positions_angstrom": [[-4.655, 6.191, 21.246], [-1.551, 6.235, 21.257], [-0.014, 8.828, 21.262], [3.061, 8.781, 21.254], [-3.028, 3.559, 21.241], [0.017, 3.568, 21.265], [3.032, 3.533, 21.257], [1.537, 6.176, 21.264], [4.624, 6.163, 21.258], [7.68, 6.192, 21.264], [-7.682, 6.158, 21.26], [-3.082, 8.848, 21.263], [-3.096, 7.077, 20.204], [-0.004, 7.066, 20.194], [1.531, 9.695, 20.204], [-4.598, 4.409, 20.218], [-1.521, 4.446, 20.195], [1.529, 4.423, 20.167], [4.579, 4.413, 20.186], [3.074, 7.042, 20.187], [6.14, 7.079, 20.208], [0.005, 1.779, 20.194], [-6.154, 7.066, 20.183], [-1.538, 9.723, 20.203], [-1.542, 7.957, 18.893], [1.528, 7.944, 18.892], [-6.131, 5.29, 18.892], [-3.07, 5.308, 18.892], [-0.006, 5.309, 18.889], [3.062, 5.3, 18.886], [6.125, 5.306, 18.893], [4.597, 7.951, 18.892], [-1.525, 2.657, 18.892], [1.524, 2.648, 18.887], [-4.605, 7.955, 18.889], [-0.002, 10.601, 18.893], [-4.6, 6.183, 17.596], [-1.538, 6.189, 17.596], [-0.005, 8.834, 17.599], [3.059, 8.831, 17.597], [-3.063, 3.536, 17.598], [-0.004, 3.536, 17.589], [3.056, 3.532, 17.586], [1.528, 6.184, 17.588], [4.593, 6.184, 17.593], [7.653, 6.186, 17.599], [-7.66, 6.18, 17.594], [-3.067, 8.838, 17.597], [-3.068, 7.071, 16.493], [-0.006, 7.072, 16.49], [1.526, 9.718, 16.493], [-4.596, 4.417, 16.494], [-1.536, 4.422, 16.491], [1.526, 4.419, 16.484], [4.59, 4.419, 16.488], [3.061, 7.07, 16.49], [6.123, 7.072, 16.494], [-0.004, 1.767, 16.49], [-6.129, 7.067, 16.489], [-1.534, 9.722, 16.495], [-1.536, 7.957, 14.458], [1.528, 7.955, 14.457], [-6.126, 5.297, 14.457], [-3.067, 5.303, 14.457], [-0.007, 5.306, 14.456], [3.062, 5.304, 14.455], [6.125, 5.304, 14.457], [-4.591, 2.652, 14.457], [-1.534, 2.652, 14.457], [1.527, 2.647, 14.455], [4.59, 2.649, 14.456], [-0.004, -0.004, 14.458], [-3.062, 7.07, 12.421], [0.0, 7.07, 12.421], [-7.654, 4.419, 12.421], [-4.592, 4.419, 12.421], [-1.531, 4.419, 12.421], [1.531, 4.419, 12.421], [4.592, 4.419, 12.421], [3.062, 7.07, 12.421], [-3.062, 1.768, 12.421], [0.0, 1.768, 12.421], [3.062, 1.768, 12.421], [7.654, 4.419, 12.421], [-4.592, 6.186, 11.312], [-1.531, 6.186, 11.312], [-0.0, 8.838, 11.312], [3.061, 8.838, 11.312], [-3.062, 3.535, 11.312], [-0.0, 3.535, 11.312], [3.062, 3.535, 11.312], [1.531, 6.186, 11.312], [4.592, 6.186, 11.312], [7.654, 6.186, 11.312], [-7.654, 6.186, 11.312], [-3.062, 8.838, 11.312], [-1.531, 7.954, 10.032], [1.531, 7.954, 10.032], [-6.123, 5.303, 10.032], [-3.061, 5.303, 10.032], [0.0, 5.303, 10.032], [3.062, 5.303, 10.032], [6.123, 5.303, 10.032], [-4.592, 2.651, 10.032], [-1.531, 2.651, 10.032], [1.531, 2.651, 10.032], [-4.592, 7.954, 10.032], [-9.184, 5.303, 10.032], [-3.062, 7.07, 8.748], [-0.0, 7.07, 8.748], [1.531, 9.721, 8.748], [-4.592, 4.419, 8.748], [-1.531, 4.419, 8.748], [1.531, 4.419, 8.748], [4.592, 4.419, 8.748], [3.062, 7.07, 8.748], [6.123, 7.07, 8.748], [-0.0, 1.767, 8.748], [-6.123, 7.07, 8.748], [-1.531, 9.721, 8.748], [-4.593, 6.186, 7.644], [-1.531, 6.186, 7.644], [-0.0, 8.838, 7.644], [3.061, 8.838, 7.644], [-3.062, 3.535, 7.644], [-0.0, 3.535, 7.644], [3.061, 3.535, 7.644], [1.53, 6.186, 7.644], [4.592, 6.186, 7.644], [7.654, 6.186, 7.644], [1.53, 0.884, 7.644], [6.123, 3.535, 7.644], [-1.532, 7.952, 5.5], [1.529, 7.952, 5.5], [-6.125, 5.301, 5.5], [-3.063, 5.301, 5.5], [-0.002, 5.301, 5.5], [3.06, 5.301, 5.5], [6.122, 5.301, 5.5], [4.591, 7.952, 5.5], [-1.532, 2.65, 5.5], [1.529, 2.65, 5.5], [-4.594, 7.952, 5.5], [-0.002, 10.604, 5.5], [-0.69, 13.028, 23.699], [-2.803, 11.034, 23.69], [-4.703, 8.999, 23.689], [2.342, 12.464, 23.7], [-3.545, 13.862, 23.84], [-5.636, 11.974, 23.727], [1.604, 15.176, 23.679], [-6.183, 15.046, 23.769], [-8.278, 12.832, 23.689], [-1.14, 15.799, 23.738], [0.153, 10.36, 23.666], [-11.005, 13.481, 23.673], [-3.819, 16.758, 23.787], [1.077, 13.561, 26.057], [-1.048, 11.488, 26.081], [-3.113, 9.428, 26.074], [3.953, 12.724, 26.076], [-1.734, 14.335, 26.105], [-3.872, 12.266, 26.125], [-5.952, 10.258, 26.062], [-4.545, 15.204, 26.138], [-6.662, 13.187, 26.086], [-8.742, 11.118, 26.069], [-7.403, 16.053, 26.102], [-9.466, 13.979, 26.078], [-2.346, 17.214, 26.118], [2.757, 13.954, 28.442], [0.637, 11.914, 28.442], [-1.482, 9.875, 28.442], [-3.602, 7.835, 28.442], [-0.069, 14.77, 28.442], [-2.189, 12.73, 28.442], [-4.308, 10.691, 28.442], [-2.895, 15.585, 28.442], [-5.015, 13.546, 28.442], [-7.134, 11.506, 28.442], [-5.721, 16.401, 28.442], [-7.841, 14.362, 28.442], [-9.96, 12.322, 28.442], [-0.54, 13.138, 30.795], [-2.66, 11.098, 30.795], [-4.779, 9.059, 30.795], [2.286, 12.322, 30.795], [-3.366, 13.954, 30.795], [-5.486, 11.914, 30.795], [1.579, 15.178, 30.795], [-6.192, 14.77, 30.795], [-8.312, 12.73, 30.795], [-1.247, 15.993, 30.795], [0.166, 10.283, 30.795], [-11.138, 13.546, 30.795], [-4.073, 16.809, 30.795]]}, "structure_relaxed_by_DFT": {"cell_angstrom": [[9.185, 5.303, 0.0], [-9.185, 5.303, 0.0], [0.0, 0.0, 36.295]], "elements": ["Ti", "Ti", "Ti", "Ti", "Ti", "Ti", "Ti", "Ti", "Ti", "Ti", "Ti", "Ti", "C", "C", "C", "C", "C", "C", "C", "C", "C", "C", "C", "C", "Ti", "Ti", "Ti", "Ti", "Ti", "Ti", "Ti", "Ti", "Ti", "Ti", "Ti", "Ti", "C", "C", "C", "C", "C", "C", "C", "C", "C", "C", "C", "C", "Ti", "Ti", "Ti", "Ti", "Ti", "Ti", "Ti", "Ti", "Ti", "Ti", "Ti", "Ti", "Si", "Si", "Si", "Si", "Si", "Si", "Si", "Si", "Si", "Si", "Si", "Si", "Ti", "Ti", "Ti", "Ti", "Ti", "Ti", "Ti", "Ti", "Ti", "Ti", "Ti", "Ti", "C", "C", "C", "C", "C", "C", "C", "C", "C", "C", "C", "C", "Ti", "Ti", "Ti", "Ti", "Ti", "Ti", "Ti", "Ti", "Ti", "Ti", "Ti", "Ti", "C", "C", "C", "C", "C", "C", "C", "C", "C", "C", "C", "C", "Ti", "Ti", "Ti", "Ti", "Ti", "Ti", "Ti", "Ti", "Ti", "Ti", "Ti", "Ti", "Si", "Si", "Si", "Si", "Si", "Si", "Si", "Si", "Si", "Si", "Si", "Si", "Ag", "Ag", "Ag", "Ag", "Ag", "Ag", "Ag", "Ag", "Ag", "Ag", "Ag", "Ag", "Ag", "Ag", "Ag", "Ag", "Ag", "Ag", "Ag", "Ag", "Ag", "Ag", "Ag", "Ag", "Ag", "Ag", "Ag", "Ag", "Ag", "Ag", "Ag", "Ag", "Ag", "Ag", "Ag", "Ag", "Ag", "Ag", "Ag", "Ag", "Ag", "Ag", "Ag", "Ag", "Ag", "Ag", "Ag", "Ag", "Ag", "Ag", "Ag", "Ag"], "positions_angstrom": [[-4.634, 6.191, 21.23], [-1.544, 6.233, 21.232], [-0.011, 8.833, 21.234], [3.056, 8.795, 21.233], [-3.03, 3.549, 21.226], [0.018, 3.555, 21.232], [3.045, 3.536, 21.225], [1.535, 6.182, 21.226], [4.625, 6.168, 21.228], [7.681, 6.188, 21.236], [-7.675, 6.162, 21.231], [-3.069, 8.855, 21.236], [-3.082, 7.078, 20.188], [-0.003, 7.07, 20.176], [1.532, 9.706, 20.182], [-4.594, 4.413, 20.203], [-1.523, 4.438, 20.189], [1.532, 4.423, 20.161], [4.587, 4.419, 20.172], [3.072, 7.054, 20.177], [6.138, 7.078, 20.188], [0.008, 1.775, 20.176], [-6.139, 7.067, 20.178], [-1.532, 9.726, 20.177], [-1.536, 7.96, 18.86], [1.53, 7.948, 18.862], [-6.129, 5.296, 18.865], [-3.065, 5.31, 18.868], [-0.001, 5.307, 18.863], [3.062, 5.302, 18.86], [6.128, 5.305, 18.86], [4.599, 7.951, 18.867], [-1.522, 2.657, 18.864], [1.53, 2.652, 18.861], [-4.6, 7.957, 18.864], [0.0, 10.603, 18.86], [-4.595, 6.185, 17.604], [-1.535, 6.19, 17.602], [-0.001, 8.837, 17.602], [3.064, 8.836, 17.604], [-3.06, 3.539, 17.606], [-0.0, 3.538, 17.598], [3.061, 3.535, 17.594], [1.531, 6.188, 17.596], [4.596, 6.189, 17.599], [7.656, 6.19, 17.602], [-7.654, 6.184, 17.6], [-3.064, 8.84, 17.601], [-3.065, 7.073, 16.5], [-0.003, 7.071, 16.497], [1.53, 9.718, 16.498], [-4.592, 4.419, 16.503], [-1.532, 4.422, 16.5], [1.53, 4.42, 16.495], [4.593, 4.422, 16.496], [3.063, 7.071, 16.498], [6.127, 7.074, 16.5], [0.002, 1.767, 16.498], [-6.124, 7.068, 16.498], [-1.531, 9.724, 16.496], [-1.533, 7.954, 14.451], [1.531, 7.952, 14.452], [-6.122, 5.3, 14.452], [-3.063, 5.304, 14.453], [-0.002, 5.304, 14.452], [3.062, 5.304, 14.451], [6.123, 5.306, 14.451], [-4.589, 2.654, 14.452], [-1.529, 2.654, 14.452], [1.532, 2.651, 14.451], [4.591, 2.652, 14.452], [0.003, 0.001, 14.451], [-3.062, 7.07, 12.421], [0.0, 7.07, 12.421], [-7.654, 4.419, 12.421], [-4.592, 4.419, 12.421], [-1.531, 4.419, 12.421], [1.531, 4.419, 12.421], [4.592, 4.419, 12.421], [3.062, 7.07, 12.421], [-3.062, 1.768, 12.421], [0.0, 1.768, 12.421], [3.062, 1.768, 12.421], [7.654, 4.419, 12.421], [-4.592, 6.186, 11.312], [-1.531, 6.186, 11.312], [-0.0, 8.838, 11.312], [3.061, 8.838, 11.312], [-3.062, 3.535, 11.312], [-0.0, 3.535, 11.312], [3.062, 3.535, 11.312], [1.531, 6.186, 11.312], [4.592, 6.186, 11.312], [7.654, 6.186, 11.312], [-7.654, 6.186, 11.312], [-3.062, 8.838, 11.312], [-1.531, 7.954, 10.032], [1.531, 7.954, 10.032], [-6.123, 5.303, 10.032], [-3.061, 5.303, 10.032], [0.0, 5.303, 10.032], [3.062, 5.303, 10.032], [6.123, 5.303, 10.032], [-4.592, 2.651, 10.032], [-1.531, 2.651, 10.032], [1.531, 2.651, 10.032], [-4.592, 7.954, 10.032], [-9.184, 5.303, 10.032], [-3.062, 7.07, 8.748], [0.0, 7.07, 8.748], [1.531, 9.721, 8.748], [-4.592, 4.419, 8.748], [-1.531, 4.419, 8.748], [1.531, 4.419, 8.748], [4.592, 4.419, 8.748], [3.062, 7.07, 8.748], [6.123, 7.07, 8.748], [0.0, 1.767, 8.748], [-6.123, 7.07, 8.748], [-1.531, 9.721, 8.748], [-4.593, 6.186, 7.644], [-1.531, 6.186, 7.644], [-0.0, 8.838, 7.644], [3.061, 8.838, 7.644], [-3.062, 3.535, 7.644], [-0.0, 3.535, 7.644], [3.061, 3.535, 7.644], [1.53, 6.186, 7.644], [4.592, 6.186, 7.644], [7.654, 6.186, 7.644], [1.53, 0.884, 7.644], [6.123, 3.535, 7.644], [-1.532, 7.952, 5.5], [1.529, 7.952, 5.5], [-6.125, 5.301, 5.5], [-3.063, 5.301, 5.5], [-0.002, 5.301, 5.5], [3.06, 5.301, 5.5], [6.122, 5.301, 5.5], [4.591, 7.952, 5.5], [-1.532, 2.65, 5.5], [1.529, 2.65, 5.5], [-4.594, 7.952, 5.5], [-0.002, 10.604, 5.5], [-0.695, 13.044, 23.65], [-2.801, 11.018, 23.629], [-4.711, 8.99, 23.637], [2.325, 12.458, 23.655], [-3.526, 13.87, 23.794], [-5.62, 11.963, 23.676], [1.597, 15.175, 23.608], [-6.182, 15.035, 23.721], [-8.262, 12.836, 23.631], [-1.147, 15.822, 23.696], [0.145, 10.367, 23.604], [-11.004, 13.464, 23.615], [-3.846, 16.762, 23.756], [1.069, 13.565, 25.988], [-1.053, 11.487, 26.012], [-3.11, 9.418, 26.004], [3.946, 12.721, 26.014], [-1.735, 14.339, 26.043], [-3.867, 12.257, 26.049], [-5.953, 10.252, 25.987], [-4.549, 15.196, 26.075], [-6.658, 13.185, 26.023], [-8.734, 11.123, 25.994], [-7.413, 16.053, 26.03], [-9.464, 13.981, 26.004], [-2.343, 17.215, 26.053], [2.759, 13.954, 28.332], [0.639, 11.915, 28.332], [-1.48, 9.875, 28.332], [-3.6, 7.836, 28.332], [-0.067, 14.77, 28.332], [-2.187, 12.73, 28.332], [-4.306, 10.691, 28.332], [-2.893, 15.586, 28.332], [-5.013, 13.546, 28.332], [-7.132, 11.507, 28.332], [-5.719, 16.402, 28.332], [-7.839, 14.362, 28.332], [-9.958, 12.323, 28.332], [-0.538, 13.138, 30.685], [-2.658, 11.099, 30.685], [-4.777, 9.059, 30.685], [2.288, 12.323, 30.685], [-3.364, 13.954, 30.685], [-5.484, 11.915, 30.685], [1.581, 15.178, 30.685], [-6.19, 14.77, 30.685], [-8.31, 12.73, 30.685], [-1.245, 15.994, 30.685], [0.168, 10.283, 30.685], [-11.136, 13.546, 30.685], [-4.071, 16.81, 30.685]]}, "work_of_adhesion_is_capped": "The calculated work to part is larger than the metal's own work of cohesion, so the work of adhesion is the latter. The work to part is the interface's, and a margin of under about 0.1 J/m² doesn't settle which would break first.", "run_times": ["search of a film's placings with PET-MAD (196 atoms): 44 s on 16 vCPUs (AMD EPYC).", "r²SCAN+rVV10 relaxation of a slab (196 atoms): 513 s on 60 vCPUs (AMD EPYC).", "r²SCAN+rVV10 relaxation of a slab, 4 runs (52 to 144 atoms): 123 to 681 s each on 16 vCPUs (AMD EPYC, Intel Xeon)."]}